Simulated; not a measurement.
{"formula": "La2IrIn8", "space_group": "P4/mmm", "property": "orbital make-up of the electronic states", "method": {"name": "r²SCAN, with Löwdin's projections of the states", "program": "our DFT code", "known_error": "In our tests on 61 crystals, our DFT code and VASP agreed within 0.05 eV on a centre and 1 point on a share nine times in ten, but another choice of orbitals often changes a share by 10 to 60% of itself, and typically moves a centre by 0.1 eV, or by 0.3 for an early metal's d and 0.7 for a metal's p."}, "notes": ["Our DFT code projects the states on free atoms' orbitals, made orthogonal by Löwdin's method, and our own script averages over energy, so counts and shares are approximate.", "A shell's centre is the mean energy of the middle 80% of its filled states, over all its element's atoms, and its marks are the means around their 10% and 90% points. Its count includes its share of the bonds, so a formally empty shell has one too.", "Energies are from the Fermi level, and states are counted down to −12 eV, or −17 for La 5d, In 5s and In 5p. A shell may have gaps between its marks, so its centre is a mean and needn't be a level. Weight in a distant band can pull a mark far out, and the centre too.", "Densities of states are of both spins, and are converged to about 5%, except beside narrow peaks and in dips. Those at the Fermi level are averaged over about 0.1 eV, so beside a steep edge they take in its tail.", "The rest of the states lies in shells that aren't named, such as most elements' outer s, or in no orbital, as between the atoms. Most metals' empty p shells aren't projected on, so their neighbours' counts and shares take in part of that weight.", "The d shell of La is wide enough to take in part of the neighbours' states, so its weight in the filled states and at the Fermi level can be too high.", "The f shell of La is empty in the free atom, so its count is mixed in from other states, and its weight in the filled states and at the Fermi level depends much on the projection.", "These states are calculated without spin–orbit coupling, which would split In 5p and Ir 5d."], "structure": {"cell": {"a": 4.727, "c": 12.422}, "sites": [["La", "2g", 0, 0, 0.3046], ["Ir", "1a", 0, 0, 0], ["In", "2e", 0, 0.5, 0.5], ["In", "2h", 0.5, 0.5, 0.305], ["In", "4i", 0, 0.5, 0.1181]], "relaxed_in": "r²SCAN", "starting_structure": "a measured one from the Crystallography Open Database"}, "values": {"filled_shells": {"La 5d": {"electrons_per_atom": 2.5, "centre_eV": -2.25, "lower_mark_eV": -5.8, "upper_mark_eV": -0.5}, "La 4f": {"electrons_per_atom": 0.1, "centre_eV": -1.21, "lower_mark_eV": -3.9, "upper_mark_eV": -0.1}, "Ir 5d": {"electrons_per_atom": 8.1, "centre_eV": -2.55, "lower_mark_eV": -4.3, "upper_mark_eV": -1.2}, "In 5s": {"electrons_per_atom": 1.1, "centre_eV": -5.43, "lower_mark_eV": -8.0, "upper_mark_eV": -2.3}, "In 5p": {"electrons_per_atom": 1.8, "centre_eV": -2.87, "lower_mark_eV": -6.9, "upper_mark_eV": -0.7}}, "states_at_the_fermi_level_per_eV_per_atom": 0.37, "mean_states_per_eV_per_atom_in_ranges_from_the_fermi_level": {"−1.5 to 0 eV": 0.55, "−0.3 to 0 eV": 0.38, "0 to 0.3 eV": 0.38, "0 to 1.5 eV": 0.47}, "shares_at_the_fermi_level_percent": {"In 5p": 46, "La 5d": 22, "In 5s": 14, "Ir 5d": 9, "La 4f": 6, "the rest": 3}, "states_at_the_fermi_level_per_eV_per_atom_of_its_element": {"La 5d": 0.46, "La 4f": 0.13, "Ir 5d": 0.36, "In 5s": 0.07, "In 5p": 0.23}}, "ground_state": {"method": "r²SCAN", "program": "our DFT code", "energy_above_hull_meV_per_atom": 2, "magnetic_order": "none"}, "notes_on_the_results": {"notes": ["Within 1.5 eV of the Fermi level the density of states, per eV and atom and averaged over about 0.1 eV, is highest (0.88) at −1.30 eV. Within 1.5 eV of the Fermi level it is lowest (0.36) at +0.15 eV."]}, "run_times": {"this_property": ["Our DFT code, r²SCAN single point with density of states (11 atoms, 192 k-points, 1,176-point k-mesh for the density of states): 30 s on 16 vCPUs (AMD EPYC)."]}}